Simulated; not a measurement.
{"formula": "Rb4OICl", "space_group": "Cmcm", "property": "spin–orbit splittings at the band edges", "method": {"name": "r²SCAN with spin–orbit coupling", "program": "dft", "known_error": "In our tests on 11 semiconductors with no atom heavier than tellurium, r²SCAN's split-off energies were typically 5% under the measured ones (in Carrier and Wei, arXiv:cond-mat/0403409), while its gaps are usually too narrow, and its spin splittings have had only one test against measurement (Sakano et al., arXiv:1205.3005)."}, "notes": ["The bands, and so the gap, were made self-consistent with spin–orbit coupling, with no atom moved.", "The crystal has an inversion, which with time reversal keeps every level twofold, so no band's spins are split."], "caution": "The crystal's structure or ground state is in some doubt; see the notes after the results.", "values": {"r²SCAN_gap_without_the_coupling_eV": 1.11, "r²SCAN_gap_with_the_coupling_eV": 1.11, "valence_top_at": "Γ", "conduction_bottom_at": "Γ", "valence_spin_splitting_meV": 0, "valence_spin_splitting_coefficient_α_eV_Å": 0, "conduction_spin_splitting_meV": 0, "conduction_spin_splitting_coefficient_α_eV_Å": 0}, "structure": {"cell": {"a": 7.634, "b": 17.353, "c": 7.668}, "sites": [["Rb", "4c", 0, 0.0892, 0.25], ["Rb", "4c", 0, 0.3961, 0.25], ["Rb", "8d", 0.25, 0.25, 0], ["O", "4c", 0, 0.2436, 0.25], ["I", "4c", 0, 0.6014, 0.25], ["Cl", "4c", 0, 0.8843, 0.25]], "relaxed_in": "r²SCAN+rVV10", "starting_structure": "a calculated one from the Alexandria database"}, "ground_state": {"method": "r²SCAN+rVV10", "program": "dft", "energy_above_hull_meV_per_atom": 39, "magnetic_order": "none"}, "notes_on_the_results": {"notes": ["Without the coupling, neither edge is a threefold level that lies clear of the other bands, so no split-off energy is given.", "The remaining notes are on the crystal's structure and ground state.", "At its size, the gap in r²SCAN+rVV10 is typically 20 to 40% too narrow, by our tests, and can be under half the real one."]}, "run_times": {"this_property": ["r²SCAN single point, 2 runs (14 atoms): 14 s (3×3×3 k-mesh) and 31 s (90 k-points) on 4 vCPUs (Intel Xeon).", "r²SCAN single point with band energies (14 atoms, 3×3×3 k-mesh, bands at 47 k-points): 16 s on 16 vCPUs (Intel Xeon).", "r²SCAN single point with band energies (14 atoms, 3×3×3 k-mesh, bands at 4 k-points): 14 s on 4 vCPUs (Intel Xeon).", "r²SCAN+SOC single point with band energies (14 atoms, 3×3×3 k-mesh, with a search for the band edges over many further k-points): 24 s on 16 vCPUs (Intel Xeon).", "Together these used 15 vCPU-minutes."]}}